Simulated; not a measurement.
{"material": "amorphous SiO₂/largely crystalline HfO₂ with an oxide layer of 75% V and 25% Sn", "family": "dipole layers between amorphous silica and largely crystalline hafnia", "design": {"dopant": "Sn", "codopant": "V", "share": 75}, "added_cations_1e14_per_cm2": {"Sn": 1.81, "V": 5.44}, "method": "Learned potentials made this structure. NEP89 quenched the two films, and PET-MAD relaxed them, and then, with every mass set to 25 u, melted the middle of the stack at 5000 K, held it at 3200 K for 4.5 ps, cooled it to 1400 K in 9 ps and then to 100 K, and relaxed it. r²SCAN at 500 eV (PAW, Γ point, dipole correction) then relaxed it for up to 12 steps, towards 0.12 eV/Å. Atoms tagged 0 stayed where the potentials put them, and those tagged 2 moved as one body. The undoped stacks' and crystalline oxides' values were calculated beforehand in the DFT code, with the same PAW files. A threshold shift is the vacuum step of a blank, which is the same stack with a layer of HfO₂, less this stack's.", "check_against_measurements": "This method missed its check: for six elements, differences between mean shifts were 0.32 V off, where 0.25 was allowed and predicting no change gives 0.44. That supports a large change's direction, and not its size. The other quantities are unchecked. No measured shift was compared for Sn. No measured shift was compared for V.", "limits": "There is no silicon channel, gate metal or fixed charge, and the layer was put at the interface by hand. The potentials have no explicit long-range electrostatics. PET-MAD's energies favour large dipoles more than r²SCAN's do, so it probably exaggerates differences between layers. The slab's free faces can set its gap. The melt's height is fixed by an assumed volume for each oxide, which the added thickness mostly repeats.", "note": "This is one small glass. Its step scatters from glass to glass by 0.6 to 1.2 V, depending on the layer, so only the mean of many is a prediction. A state's shares are as the DFT code divides it among the atoms, and another division would give other shares.", "zero_of_the_shifts": "The blank only adds HfO₂ to HfO₂, which should shift nothing, yet its vacuum step lies 0.26 ± 0.05 V from that of the stack with no layer, for an unknown cause. So the zero of these shifts is unsure by about that much, and those from the blank were mostly more negative than the measured ones. This layer's mean shift is negative from the blank and positive from the stack with no layer, so the calculation doesn't show which way it moves a threshold.", "threshold_shift_of_all_cells_V": {"mean": -0.144, "standard_error": 0.078, "cells": 119, "mean_from_the_stack_with_no_layer": 0.134}, "r2SCAN": {"vacuum_step_hafnia_less_silica_eV": -1.325, "slab_gap_eV": 2.373, "highest_filled_state_shares": {"O": 0.95, "Si": 0.0, "Hf": 0.03, "V": 0.01, "Sn": 0.01}, "lowest_empty_state_shares": {"O": 0.25, "Si": 0.01, "Hf": 0.02, "V": 0.72, "Sn": 0.0}, "threshold_shift_V": -0.064, "largest_force_left_eV_per_angstrom": 0.112, "dopants": {"Sn": {"effective_coordination_number": 5.3, "oxygen_bond_angstrom": 2.049, "share_of_its_oxygens_on_Si": 0.0, "share_of_its_oxygens_on_Hf": 0.56}, "V": {"effective_coordination_number": 3.72, "oxygen_bond_angstrom": 1.709, "share_of_its_oxygens_on_Si": 0.17, "share_of_its_oxygens_on_Hf": 0.52}}, "Si_O_Si_bridges": 46, "oxygens_on_one_Si": 5, "O_O_bonds": 0}, "structure_from_the_learned_potentials": {"cell_angstrom": [10.5, 10.5, 30.0], "elements": "O O O Si O O Si Si O O O O O O Si O O Si Si O O O Si O O Si Si Si Si O O O Si Si O O O O O O O O O Si O Si O O O O O O Si Si Si O Si O Si O Si O O Si O Si Si O O O O O O O Hf O O O Hf O O O Hf O O O O Hf Hf Hf O Hf Hf Hf O Hf Hf O Hf O Hf Hf O O O Hf Hf O O O O O Hf O O O Hf O O O Hf Hf O Hf O Hf Hf O O O O O O O O O Hf O O O O O O O O O O O O V Sn O V V V O O O V O O O O O O Sn O O O O V", "tags": "001010111011001110000110000011110101011110001100110011000111111100001100212122211211121222112121112111212212211112122212222121111112221122221212111111111111111111111111111", "positions_angstrom": [[1.993, 1.491, 8.933], [4.124, 2.274, 7.536], [10.167, 9.088, 12.514], [9.264, 4.665, 6.011], [8.998, 8.778, 10.143], [5.684, 2.677, 5.504], [4.639, 10.112, 9.569], [3.605, 4.204, 11.22], [8.077, 0.593, 10.492], [8.797, 4.752, 7.566], [7.25, 8.948, 12.313], [0.853, 5.681, 9.613], [2.145, 7.383, 7.996], [10.11, 0.345, 8.688], [6.482, 5.304, 10.738], [8.092, 6.896, 16.384], [3.393, 3.685, 9.716], [0.971, 0.713, 7.925], [4.201, 2.12, 5.93], [4.209, 0.537, 5.568], [8.827, 8.846, 6.021], [3.87, 2.85, 12.09], [8.725, 10.187, 9.312], [0.707, 1.694, 6.642], [6.186, 9.282, 6.0], [2.077, 8.446, 6.763], [9.853, 7.606, 6.331], [4.667, 9.713, 6.389], [4.698, 1.507, 11.725], [4.722, 8.173, 12.155], [7.679, 4.667, 11.635], [6.677, 4.71, 9.226], [0.854, 7.152, 8.96], [8.916, 3.665, 11.312], [7.365, 2.613, 7.635], [4.98, 5.048, 11.279], [4.688, 10.034, 7.977], [3.356, 9.459, 10.369], [10.363, 6.691, 11.763], [0.927, 8.27, 10.134], [4.011, 0.269, 12.511], [10.065, 7.369, 7.957], [2.804, 2.816, 5.357], [7.881, 3.848, 8.553], [4.702, 1.155, 10.12], [7.78, 1.12, 11.997], [1.689, 9.894, 7.368], [1.978, 3.761, 7.634], [10.407, 4.166, 11.63], [6.676, 6.892, 10.764], [3.549, 8.567, 6.088], [7.71, 10.076, 8.024], [3.561, 9.294, 11.993], [0.788, 5.431, 11.219], [2.926, 2.761, 8.503], [8.186, 3.61, 5.338], [1.425, 3.113, 6.249], [5.922, 9.284, 10.109], [7.346, 9.302, 13.942], [8.126, 0.306, 13.375], [6.149, 8.28, 11.361], [8.792, 2.351, 12.199], [6.254, 1.651, 12.139], [10.156, 8.212, 11.152], [9.304, 6.249, 5.595], [7.235, 2.443, 6.013], [7.643, 9.903, 6.414], [7.726, 0.898, 5.722], [8.827, 3.3, 9.734], [2.324, 5.11, 11.707], [0.268, 4.088, 5.678], [0.856, 7.983, 5.78], [8.331, 4.857, 24.609], [7.892, 6.85, 19.036], [1.787, 3.104, 24.233], [4.53, 1.687, 21.0], [8.328, 1.358, 24.605], [0.315, 10.105, 22.848], [9.702, 8.354, 23.134], [9.566, 1.169, 20.894], [0.667, 0.136, 19.059], [0.313, 3.106, 22.846], [8.689, 4.828, 19.09], [5.064, 3.307, 19.004], [1.722, 1.66, 21.126], [3.038, 10.112, 22.65], [9.608, 8.323, 20.989], [1.787, 10.105, 24.235], [1.788, 6.604, 24.229], [7.038, 6.605, 24.237], [7.222, 4.564, 17.491], [9.687, 1.622, 18.796], [4.453, 8.357, 23.132], [8.481, 10.05, 20.611], [3.082, 8.357, 24.601], [3.342, 6.536, 20.461], [0.252, 6.673, 20.438], [10.022, 8.46, 17.348], [7.034, 3.104, 24.234], [2.311, 8.855, 12.93], [2.919, 3.337, 20.569], [4.089, 2.04, 17.471], [0.638, 1.356, 24.661], [4.195, 0.59, 16.072], [3.082, 4.854, 24.6], [9.701, 1.355, 23.134], [6.381, 2.893, 20.554], [5.89, 8.359, 24.662], [5.563, 3.104, 22.844], [4.694, 8.091, 21.05], [5.221, 0.675, 18.423], [8.083, 2.838, 19.298], [9.231, 0.861, 15.213], [3.04, 6.607, 22.646], [5.088, 3.445, 16.368], [5.566, 6.607, 22.847], [4.449, 1.354, 23.134], [0.64, 4.858, 24.659], [9.965, 1.241, 16.918], [8.289, 10.105, 22.65], [7.036, 10.105, 24.234], [9.699, 4.856, 23.134], [8.332, 8.355, 24.607], [8.041, 8.491, 17.719], [0.64, 8.352, 24.66], [6.497, 6.881, 20.53], [5.232, 10.279, 20.172], [6.871, 0.921, 20.741], [3.257, 9.96, 19.786], [0.634, 7.808, 14.995], [4.372, 4.724, 21.094], [8.288, 6.605, 22.651], [0.316, 6.604, 22.84], [5.889, 4.855, 24.658], [9.619, 5.038, 20.895], [5.91, 10.01, 14.446], [4.452, 4.855, 23.13], [5.887, 1.354, 24.66], [3.034, 3.101, 22.647], [3.08, 1.357, 24.61], [7.006, 4.886, 20.435], [8.285, 3.109, 22.65], [8.717, 2.76, 14.99], [5.568, 10.106, 22.841], [2.644, 2.041, 18.907], [6.218, 9.1, 17.024], [5.298, 6.387, 16.338], [2.987, 4.784, 18.258], [0.078, 3.53, 18.411], [1.508, 4.15, 17.412], [7.1, 3.362, 15.851], [1.877, 7.712, 20.164], [6.772, 6.473, 15.421], [5.791, 10.48, 16.093], [0.825, 9.032, 13.862], [0.935, 5.319, 16.337], [6.789, 7.697, 14.254], [6.961, 1.282, 16.2], [2.038, 0.612, 19.843], [8.341, 9.466, 15.31], [2.21, 2.925, 16.547], [8.53, 10.328, 18.619], [5.039, 6.458, 19.184], [6.958, 4.962, 14.638], [6.822, 8.882, 19.996], [5.145, 5.002, 17.788], [1.833, 5.068, 20.656], [1.993, 7.617, 17.377], [10.376, 6.187, 18.533], [0.556, 0.036, 14.534], [0.568, 7.17, 16.912]]}, "structure_after_r2SCAN": {"cell_angstrom": [10.5, 10.5, 30.0], "elements": "O O O Si O O Si Si O O O O O O Si O O Si Si O O O Si O O Si Si Si Si O O O Si Si O O O O O O O O O Si O Si O O O O O O Si Si Si O Si O Si O Si O O Si O Si Si O O O O O O O Hf O O O Hf O O O Hf O O O O Hf Hf Hf O Hf Hf Hf O Hf Hf O Hf O Hf Hf O O O Hf Hf O O O O O Hf O O O Hf O O O Hf Hf O Hf O Hf Hf O O O O O O O O O Hf O O O O O O O O O O O O V Sn O V V V O O O V O O O O O O Sn O O O O V", "tags": "001010111011001110000110000011110101011110001100110011000111111100001100212122211211121222112121112111212212211112122212222121111112221122221212111111111111111111111111111", "positions_angstrom": [[1.993, 1.491, 8.933], [4.124, 2.274, 7.536], [10.175, 9.092, 12.507], [9.264, 4.665, 6.011], [8.996, 8.776, 10.138], [5.684, 2.677, 5.504], [4.652, 10.105, 9.568], [3.618, 4.189, 11.221], [8.079, 0.595, 10.483], [8.797, 4.752, 7.566], [7.282, 8.912, 12.33], [0.861, 5.683, 9.611], [2.145, 7.383, 7.996], [10.11, 0.345, 8.688], [6.497, 5.296, 10.739], [8.213, 6.947, 16.411], [3.407, 3.685, 9.712], [0.971, 0.713, 7.925], [4.201, 2.12, 5.93], [4.209, 0.537, 5.568], [8.827, 8.846, 6.021], [3.845, 2.823, 12.081], [8.728, 10.186, 9.306], [0.707, 1.694, 6.642], [6.186, 9.282, 6.0], [2.077, 8.446, 6.763], [9.853, 7.606, 6.331], [4.667, 9.713, 6.389], [4.708, 1.502, 11.712], [4.749, 8.161, 12.17], [7.724, 4.698, 11.622], [6.677, 4.695, 9.232], [0.854, 7.152, 8.96], [8.946, 3.677, 11.298], [7.365, 2.613, 7.635], [5.018, 4.99, 11.305], [4.688, 10.034, 7.977], [3.376, 9.439, 10.366], [10.376, 6.692, 11.752], [0.925, 8.275, 10.128], [4.066, 0.249, 12.508], [10.065, 7.369, 7.957], [2.804, 2.816, 5.357], [7.881, 3.848, 8.553], [4.698, 1.149, 10.11], [7.787, 1.141, 11.978], [1.689, 9.894, 7.368], [1.978, 3.761, 7.634], [10.442, 4.16, 11.619], [6.659, 6.887, 10.738], [3.549, 8.567, 6.088], [7.71, 10.076, 8.024], [3.593, 9.285, 11.988], [0.812, 5.436, 11.217], [2.926, 2.761, 8.503], [8.186, 3.61, 5.338], [1.425, 3.113, 6.249], [5.94, 9.297, 10.132], [7.406, 9.321, 13.949], [8.128, 0.325, 13.355], [6.17, 8.272, 11.37], [8.811, 2.358, 12.176], [6.264, 1.682, 12.112], [10.156, 8.212, 11.146], [9.304, 6.249, 5.595], [7.235, 2.443, 6.013], [7.643, 9.903, 6.414], [7.726, 0.898, 5.722], [8.844, 3.307, 9.724], [2.352, 5.121, 11.698], [0.268, 4.088, 5.678], [0.856, 7.983, 5.78], [8.54, 4.975, 24.651], [8.081, 6.951, 19.075], [1.996, 3.222, 24.275], [4.722, 1.801, 21.049], [8.537, 1.476, 24.647], [0.524, 10.223, 22.89], [9.91, 8.472, 23.177], [9.766, 1.251, 20.89], [0.875, 0.274, 19.001], [0.522, 3.224, 22.888], [8.876, 4.922, 19.13], [5.225, 3.391, 19.057], [1.902, 1.78, 21.171], [3.247, 10.23, 22.692], [9.815, 8.434, 21.034], [1.996, 10.223, 24.278], [1.996, 6.722, 24.271], [7.247, 6.722, 24.279], [7.381, 4.63, 17.52], [9.835, 1.712, 18.796], [4.662, 8.475, 23.174], [8.651, 10.144, 20.65], [3.29, 8.475, 24.644], [3.536, 6.651, 20.506], [0.449, 6.784, 20.466], [10.184, 8.532, 17.333], [7.243, 3.222, 24.276], [2.323, 8.862, 12.901], [3.121, 3.437, 20.619], [4.235, 2.106, 17.511], [0.847, 1.474, 24.704], [4.301, 0.628, 16.151], [3.29, 4.972, 24.642], [9.91, 1.473, 23.176], [6.562, 3.006, 20.606], [6.099, 8.477, 24.704], [5.772, 3.222, 22.886], [4.888, 8.193, 21.089], [5.412, 0.769, 18.45], [8.256, 2.939, 19.331], [9.29, 0.918, 15.18], [3.249, 6.724, 22.688], [5.236, 3.49, 16.417], [5.775, 6.725, 22.889], [4.658, 1.472, 23.176], [0.849, 4.976, 24.701], [9.981, 1.361, 16.887], [8.498, 10.223, 22.693], [7.245, 10.223, 24.276], [9.908, 4.973, 23.176], [8.54, 8.473, 24.649], [8.205, 8.562, 17.724], [0.849, 8.47, 24.702], [6.686, 6.978, 20.573], [5.417, 10.39, 20.197], [7.051, 1.028, 20.777], [3.431, 10.075, 19.838], [0.712, 7.845, 14.971], [4.583, 4.823, 21.136], [8.497, 6.723, 22.693], [0.525, 6.722, 22.882], [6.098, 4.973, 24.701], [9.811, 5.151, 20.922], [5.967, 10.012, 14.485], [4.661, 4.973, 23.172], [6.096, 1.472, 24.702], [3.243, 3.219, 22.689], [3.289, 1.475, 24.652], [7.206, 4.985, 20.479], [8.494, 3.227, 22.692], [8.774, 2.814, 14.899], [5.776, 10.224, 22.883], [2.832, 2.142, 18.973], [6.353, 9.15, 17.074], [5.41, 6.432, 16.393], [3.152, 4.868, 18.272], [0.257, 3.616, 18.434], [1.672, 4.234, 17.439], [7.229, 3.414, 15.889], [2.074, 7.815, 20.168], [6.876, 6.513, 15.467], [5.891, 10.506, 16.123], [0.849, 9.065, 13.835], [1.076, 5.389, 16.36], [6.859, 7.722, 14.3], [7.071, 1.313, 16.168], [2.195, 0.711, 19.894], [8.425, 9.507, 15.3], [2.363, 2.999, 16.585], [8.715, 10.382, 18.649], [5.236, 6.531, 19.227], [7.045, 5.004, 14.678], [7.002, 8.981, 20.053], [5.302, 5.061, 17.841], [2.036, 5.184, 20.698], [2.16, 7.709, 17.328], [10.57, 6.278, 18.56], [0.605, 0.081, 14.493], [0.724, 7.237, 16.913]]}, "run_times": ["melt and quench of 2 cells with the learned potential PET-MAD, 64 runs (171 atoms): 2,137 to 6,844 s each on 4 vCPUs (AMD EPYC, Intel Xeon).", "r²SCAN relaxation, 128 runs (171 atoms): 112 to 1,856 s each on 16 vCPUs (AMD EPYC, Intel Xeon).", "HSE06 single point, 4 runs (171 atoms): 634 to 1,281 s each on 16 vCPUs (AMD EPYC, Intel Xeon)."]}